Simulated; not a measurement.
{"formula": "VRuRhGe", "space_group": "I-4m2", "property": "electric field gradients and quadrupole couplings", "method": {"name": "r²SCAN", "program": "dft", "known_error": "In our tests on 74 crystals, none a known magnet or with a U, 83 quadrupole couplings lay typically 10% from the measured ones, but small ones can be far off, and in four salts with nearly degenerate d orbitals Fe's Mössbauer splittings were mostly 1.6 to 3 times too large."}, "notes": ["The gradients are for atoms at rest. Vzz is the tensor's principal value of largest size. A coupling is the size of eQVzz/h, for the isotope's tabulated quadrupole moment Q (Stone, IAEA, INDC(NDS)-0833, 2021)."], "caution": "Some of these results are doubtful; see the notes after them.", "values": {"sites": {"V": {"Vzz_1e21_V_per_m2": 2.79, "asymmetry": 0.0, "Vzz_axis": "along c", "isotope": "51V", "quadrupole_coupling_size_MHz": 3.51, "highest_NQR_line_MHz": 0.752}, "Ru": {"Vzz_1e21_V_per_m2": 3.03, "asymmetry": 0.98, "isotope": "101Ru", "quadrupole_coupling_size_MHz": 33.7, "highest_NQR_line_MHz": 8.96}, "Rh": {"Vzz_1e21_V_per_m2": 3.08, "asymmetry": 0.54}, "Ge": {"Vzz_1e21_V_per_m2": 1.16, "asymmetry": 0.0, "isotope": "73Ge", "quadrupole_coupling_size_MHz": 5.52, "highest_NQR_line_MHz": 0.92}}}, "structure": {"cell": {"a": 3.971, "c": 6.885}, "sites": [["V", "2a", 0, 0, 0], ["Ru", "2c", 0, 0.5, 0.25], ["Rh", "2d", 0, 0.5, 0.75], ["Ge", "2b", 0, 0, 0.5]], "relaxed_in": "r²SCAN", "starting_structure": "a calculated one from the Alexandria database"}, "ground_state": {"method": "r²SCAN", "program": "dft", "energy_above_hull_meV_per_atom": 51, "magnetic_order": "ferromagnetic"}, "notes_on_the_results": {"notes": ["By Löwdin's projections, V's d orbitals hold 3.79 electrons, and dxy + dx²−y² − (dxz + dyz)/2 − dz² is +0.33, with z along the axis of Vzz. These counts move charge from anions to cations, so they compare only between sites with like neighbours, and to about 0.03 electron. A positive imbalance makes Vzz more positive, but uneven p orbitals, which aren't counted, often outweigh it.", "At Ru, Rh and Ge, a coarser mesh of k-points may change the gradient by up to a quarter, or by 0.04 × 10²¹ V/m² where it is small.", "The gradients are those of the magnetic state, whose order, uneven filling of the orbitals or slight distortion can give a site a gradient or an asymmetry that the structure's symmetry forbids. Where it makes a site's atoms differ, the largest is given. Vzz runs from −0.65 to +2.79 at V and from +0.43 to +1.16 at Ge. An NQR line leaves out the hyperfine field of that order, which would split it.", "Where the asymmetry is near 1, Vzz's sign and axis say little.", "The remaining notes are on the crystal's structure and ground state.", "DFT often gives a metal weak moments that the real one lacks, so this one's may not be real.", "In its magnetic order, a distortion shifts atoms by up to 0.10 Å, which is averaged out in the structure that is given."]}, "run_times": {"this_property": ["r²SCAN single point with electric field gradients, 2 runs (8 atoms, spin-polarised): 81 s (1,690 k-points) and 2.5 min (3,600 k-points) on 16 vCPUs (AMD EPYC).", "r²SCAN single point (8 atoms, 1,944 k-points, spin-polarised): 1.8 min on 16 vCPUs (AMD EPYC).", "Together these used 90 vCPU-minutes."]}}